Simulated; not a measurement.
{"formula": "NaTlSrF6", "space_group": "P-31c", "property": "effective masses", "method": {"name": "r²SCAN without spin–orbit coupling or phonons, as the bare bands' conductivity masses, averaged over each edge's carriers at 300 K", "program": "The DFT code and BoltzTraP2 26.3.1", "known_error": "We have no test on bands as narrow as its holes', whose masses depend strongly on the functional, and whose real carriers often hop as small polarons, while in our tests the electrons' masses of 12 semiconductors were 8% off HSE06's."}, "notes": ["A carrier's mass is the harmonic mean over directions.", "The distance to the next band is the least at one k-point, among the states within 0.1 eV of the edge.", "Spin–orbit coupling on its heavy atoms can change the masses markedly.", "The remaining notes are on the crystal's structure and ground state.", "The gap of a halide in r²SCAN is typically 25 to 35% too narrow, by our tests."], "values": {"electron_mass_mₑ": 0.88, "electron_masses_by_direction_mₑ": {"in the ab plane": 0.87, "along c": 0.92}, "electron_density_of_states_mass_mₑ": 0.86, "effective_density_of_conduction_states_at_300_K_per_cm3": 2e+19, "conduction_bottom_at": "Γ", "distance_to_the_next_conduction_band_eV": 0.5, "hole_mass_mₑ": 14, "hole_masses_by_direction_mₑ": {"in the ab plane": 17, "along c": 11}, "hole_density_of_states_mass_mₑ": 21, "effective_density_of_valence_states_at_300_K_per_cm3": 2.5e+21, "valence_top_at": "Γ", "distance_to_the_next_valence_band_eV": 0.0}, "structure": {"cell": {"a": 5.77, "c": 10.319}, "sites": [["Na", "2c", "1/3", "2/3", 0.25], ["Tl", "2d", "2/3", "1/3", 0.25], ["Sr", "2b", 0, 0, 0], ["F", "12i", 0.0144, 0.3523, 0.6361]], "relaxed_in": "r²SCAN", "starting_structure": "a calculated one from the Alexandria database"}, "ground_state": {"method": "r²SCAN", "program": "dft", "energy_above_hull_meV_per_atom": 52, "magnetic_order": "none"}, "notes_on_the_results": {"notes": ["Two bands meet at the valence top, to within 5 meV."]}, "run_times": {"this_property": ["r²SCAN single point with band energies, 2 runs (18 atoms, 48 k-points): 10 s (bands at 1 k-point) and 15 s (bands at 28 k-points) on 4 vCPUs (Intel Xeon).", "r²SCAN single point with band energies, 4 runs (18 atoms, 48 k-points): from 10 s (bands at 152 k-points) to 23 s (bands at 320 k-points) on 16 vCPUs, summing to 55 s.", "BoltzTraP2, band interpolation and Boltzmann transport (18 atoms, 11 bands, 213 irreducible k-points): 5 s on 4 vCPUs (AMD EPYC).", "Together these used 17 vCPU-minutes."]}}